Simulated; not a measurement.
{"formula": "Ti2FeNiSb2", "space_group": "R3m", "property": "band gap", "method": {"name": "HSE06, without phonons or spin–orbit coupling, but for the values that name the coupling", "program": "dft", "known_error": "In our tests on eight compounds of Cr, Fe, Co or Ni without moments, HSE06's gap was always wider than the measured one, by 0.5 to 2.3 eV, about as much as it lay above plain r²SCAN's."}, "notes": ["HSE06's band edges were sought on its k-mesh, at points where the ground state's bands lie at or near their edges, and where its own levels pointed to a narrower gap. So a place that symmetry doesn't fix is usually taken from those bands, and is only rough.", "The change that spin–orbit coupling makes to the gap is from HSE06 made self-consistent with it.", "Coordinates of k are in the reciprocal axes of the conventional cell."], "structure": {"cell": {"a": 4.176, "c": 20.228}, "sites": [["Ti", "3a", 0, 0, 0], ["Ti", "3a", 0, 0, 0.4927], ["Fe", "3a", 0, 0, 0.1182], ["Ni", "3a", 0, 0, 0.6221], ["Sb", "3a", 0, 0, 0.2447], ["Sb", "3a", 0, 0, 0.7483]], "relaxed_in": "r²SCAN", "starting_structure": "a calculated one from the Materials Project"}, "values": {"band_gap_eV": 1.51, "gap_type": "indirect", "valence_top_at": "Γ", "conduction_bottom_at": "near k = (0, 0.31, 1.42)", "least_direct_gap_eV": 1.68, "least_direct_gap_at": "zone-boundary point k = (0, 0.5, 1)", "band_gap_with_spin_orbit_eV": 1.5, "least_direct_gap_with_spin_orbit_eV": 1.68}, "ground_state": {"method": "r²SCAN", "program": "dft", "energy_above_hull_meV_per_atom": 0, "band_gap_eV": 1.09, "band_gap_with_spin_orbit_eV": 1.09, "magnetic_order": "none"}, "run_times": {"this_property": ["HSE06 single point with band energies, 2 runs (6 atoms): 9 s (32 k-points, bands at 1 k-point) and 31 s (196 k-points, bands at 4 k-points) on 16 vCPUs (AMD EPYC).", "HSE06+SOC single point with band energies (6 atoms, 32 k-points, bands at 1 k-point): 41 s on 16 vCPUs (AMD EPYC).", "Together these used 22 vCPU-minutes."]}}